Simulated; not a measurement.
{"formula": "Zr2CoPdCu2In2", "space_group": "P-4m2", "property": "relaxed structure and formation energy", "method": {"name": "r²SCAN", "program": "dft", "known_error": "On magnetic metals in our tests, it missed measured formation enthalpies by 0.08 eV per atom and volumes by 2% on average. Its competing phases and elements may have used any of our builds. Put on one zero, their energies agreed within 0.13 meV per atom in nine of ten, but about one magnetic run in fifty ended in another state."}, "notes": ["A learned potential took the relaxation's first steps, and DFT finished it. No distortion of lower symmetry was looked for, except any that an order of spins or orbitals brings, so the crystal may be unstable against one.", "The hull is built from a list of measured and predicted phases of these elements, in the same method. Most of those were relaxed by a learned potential and then loosely by DFT, which in a few left the potential's cell as it was.", "In our tests the cohesive energies of 22 transition metals missed by 0.4 eV per atom on average, and a compound carries its elements' errors in proportion.", "The states at the Fermi level are averaged over about 0.1 eV.", "A label such as Cu1 counts that element's sites, in the structure's order.", "Our list of phases has no other structure of this formula, so none was compared.", "r²SCAN puts the magnetic metals Cr, Fe and Co too low in energy beside many of their compounds, so one that has been made can seem unstable, most of all where that element is among its competing phases. In our tests, the formation energies of CoSb, Co₂P, Zr₂Co, HfCo₂, FeGe, FeSi and Cr₃Si lay about 0.1 to 0.2 eV per atom above measured ones, but those of Pt's alloys with Cr or Fe (CrPt₃, FePt, FePt₃ and Fe₃Pt) lay about as far below.", "r²SCAN can give a metal moments that are too large, or that the real one lacks, and can choose the wrong order."], "values": {"formation_energy_eV_per_atom": -0.403, "energy_above_hull_meV_per_atom": 9, "cohesive_energy_eV_per_atom": 4.5, "band_gap_eV": 0.0, "states_at_fermi_level_per_eV_per_atom": 0.32, "unenhanced_sommerfeld_coefficient_mJ_per_K2_per_mol_of_atoms": 0.76, "density_g_per_cm3": 8.8, "volume_Å3_per_atom": 16.61, "magnetic_order": "antiferromagnetic", "kind_of_order_is_decided_in_this_method": true, "net_moment_μB_per_formula_unit": 0.0, "dimensions_of_bonding": 3, "is_polar": false, "nearest_neighbours_Å": {"Co–In": 2.76, "Cu–In": 2.76, "Zr–Co": 2.76, "Zr–Cu": 2.76, "Pd–In": 2.81}, "neighbours": {"Zr": "2 Co at 2.76 Å, 4 Cu (2 at 2.76 and 2 at 2.81 Å), 2 Pd at 2.81 Å and 6 In (1 at 3.15, 4 at 3.21 and 1 at 3.32 Å)", "Co": "4 Zr at 2.76 Å, 4 In at 2.76 Å and 6 Cu (4 at 3.21 and 2 at 3.23 Å)", "Pd": "4 In at 2.81 Å, 4 Zr at 2.81 Å and 6 Cu (4 at 3.21 and 2 at 3.23 Å)", "Cu1": "4 Zr at 2.76 Å, 4 In at 2.76 Å, 4 Co at 3.21 Å and 2 Pd at 3.23 Å", "Cu2": "4 In at 2.81 Å, 4 Zr at 2.81 Å, 4 Pd at 3.21 Å and 2 Co at 3.23 Å", "In": "2 Co at 2.76 Å, 4 Cu (2 at 2.76 and 2 at 2.81 Å), 2 Pd at 2.81 Å and 6 Zr (1 at 3.15, 4 at 3.21 and 1 at 3.32 Å)"}, "lowest_mixture_of_other_formulas": [{"formula": "ZrPdCuIn", "space_group": "F-43m", "share_of_atoms": 0.5, "formation_energy_eV_per_atom": -0.532, "structure_is_from": "our own calculations"}, {"formula": "Co2ZrIn", "space_group": "Fm-3m", "share_of_atoms": 0.25, "formation_energy_eV_per_atom": -0.304, "structure_is_from": "the Materials Project"}, {"formula": "Cu2ZrIn", "space_group": "Fm-3m", "share_of_atoms": 0.25, "formation_energy_eV_per_atom": -0.281, "structure_is_from": "the Materials Project"}], "energy_above_that_mixture_meV_per_atom": 9}, "structure": {"cell": {"a": 4.533, "c": 6.467}, "sites": [["Zr", "2g", 0, 0.5, 0.2425], ["Co", "1a", 0, 0, 0], ["Pd", "1c", 0.5, 0.5, 0.5], ["Cu", "1b", 0.5, 0.5, 0], ["Cu", "1d", 0, 0, 0.5], ["In", "2g", 0, 0.5, 0.7559]], "relaxed_in": "r²SCAN", "before_relaxation": {"source": "a calculated one from the Open Quantum Materials Database", "space_group": "P-4m2", "cell": {"a": 4.547, "c": 6.514}, "sites": [["Zr", "2g", 0, 0.5, 0.2396], ["Co", "1a", 0, 0, 0], ["Pd", "1c", 0.5, 0.5, 0.5], ["Cu", "1b", 0.5, 0.5, 0], ["Cu", "1d", 0, 0, 0.5], ["In", "2g", 0, 0.5, 0.7556]]}}, "notes_on_the_results": {"notes": ["The formation energy is relative to ω-Zr (lower in r²SCAN than its usual form), ferromagnetic fcc Co (lower in r²SCAN than its usual form), fcc Pd (ferromagnetic in r²SCAN, unlike the real metal; the moments lower that metal by about 10 meV per Pd atom), fcc Cu and tetragonal In."]}, "run_times": {"relaxation_and_ground_state": ["The learned potential PET-OMat, first guess at the structure, which DFT may not use (8 atoms): 7 s on 4 vCPUs (Intel Xeon).", "r²SCAN single point, 7 runs (8 atoms): from 9 s (64 k-points, spin-polarised) to 39 s (640 k-points, spin-polarised) on 4 vCPUs (AMD EPYC), summing to 2.4 min.", "r²SCAN single point, 7 runs (16 atoms, spin-polarised): from 11 s (216 k-points, light settings) to 39 s (336 k-points) on 16 vCPUs (AMD EPYC), summing to 2.3 min.", "r²SCAN relaxation, 2 runs (spin-polarised, 5 steps): 16 s (8 atoms, 256 k-points) and 36 s (16 atoms, 128 k-points) on 16 vCPUs (AMD EPYC).", "r²SCAN single point with band energies (16 atoms, 336 k-points, bands at 156 k-points, spin-polarised): 96 s on 16 vCPUs (AMD EPYC).", "Together these used 86 vCPU-minutes."]}}